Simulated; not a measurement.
{"formula": "FeH10C8O12", "space_group": "P-1", "property": "magnetic ground state among collinear orders", "method": {"name": "r²SCAN+U+rVV10 (U = 2.5 eV on Fe)", "program": "dft", "known_error": "On oxides and halides with a U in our tests, it told rightly whether a magnet has a net moment or is an antiferromagnet in 158 of 184, missed measured ordered moments by 0.3 μB on average, and gave an order to 10 of 11 that really have none. Its competing phases and elements may have used one too. Put on one zero, their energies agreed within 0.13 meV per atom in nine of ten, but about one magnetic run in fifty ended in another state."}, "notes": ["The moments are spins alone, and a site's is that within a sphere whose radius is about 0.4 of its atom's shortest bond.", "In our tests on oxides, the gap in r²SCAN with a U missed measured ones by 0.5 eV on average, and was about as often too wide as too narrow."], "caution": "Some of these results are doubtful; see the notes after them.", "structure": {"cell": {"a": 5.064, "b": 7.255, "c": 8.744, "alpha": 65.12, "beta": 76.65, "gamma": 75.45}, "sites": [["Fe", "1a", 0, 0, 0], ["H", "1b", 0, 0, 0.5], ["H", "1g", 0, 0.5, 0.5], ["H", "2i", 0.0998, 0.3822, 0.8551], ["H", "2i", 0.1837, 0.2981, 0.0358], ["H", "2i", 0.2339, 0.8301, 0.2807], ["H", "2i", 0.4635, 0.7833, 0.1375], ["C", "2i", 0.3287, 0.3173, 0.281], ["C", "2i", 0.365, 0.7973, 0.5667], ["C", "2i", 0.3693, 0.3327, 0.436], ["C", "2i", 0.3975, 0.818, 0.7201], ["O", "2i", 0.1408, 0.3794, 0.1929], ["O", "2i", 0.1829, 0.8749, 0.4664], ["O", "2i", 0.2024, 0.2607, 0.9362], ["O", "2i", 0.2269, 0.4152, 0.5374], ["O", "2i", 0.2648, 0.9172, 0.8067], ["O", "2i", 0.2624, 0.8084, 0.1744]], "relaxed_in": "r²SCAN+U+rVV10 (U = 2.5 eV on Fe)", "starting_structure": "a measured one from the Crystallography Open Database"}, "values": {"magnetic_order": "ferromagnetic", "kind_of_order_is_decided_in_this_method": false, "net_moment_μB_per_formula_unit": 4.0, "magnetisation_T": 0.17, "site_moments_μB": {"Fe": 3.5}, "list_of_orders": [{"order": "spins opposed in all of the Fe–Fe pairs at 5.06 Å, all at 7.25 Å and all at 8.70 Å", "energy_meV_per_magnetic_atom": -0.1}, {"order": "spins opposed in all of the Fe–Fe pairs at 5.06 Å, none at 7.25 Å and none at 8.70 Å", "energy_meV_per_magnetic_atom": -0.1}, {"order": "spins opposed in all of the Fe–Fe pairs at 5.06 Å, all at 7.25 Å and none at 8.70 Å", "energy_meV_per_magnetic_atom": -0.1}, {"order": "spins opposed in all of the Fe–Fe pairs at 5.06 Å, none at 7.25 Å and all at 8.70 Å", "energy_meV_per_magnetic_atom": -0.1}, {"order": "parallel spins", "energy_meV_per_magnetic_atom": 0}]}, "ground_state": {"method": "r²SCAN+U+rVV10", "program": "dft", "energy_above_hull_meV_per_atom": 195}, "notes_on_the_results": {"notes": ["By their coarse meshes of k-points, the list's energies can be several meV off.", "The lowest orders that were compared lie within 1 meV per magnetic atom of each other, so in this method the crystal would order only below about 10 K, if at all, unless other pairs of spins couple more strongly.", "Its volume ends 5% smaller than in the measured structure from which it began. The calculation leaves out thermal and zero-point expansion.", "The magnetic order is undecided, since the lowest states are too close to rank with confidence. One of them has opposed spins and no net moment, and the values are for another.", "No state is clearly lower than this one, of those found from nine collinear starts. The list's distances and energies, per Fe, are from rougher runs with fewer k-points, on the structure relaxed from parallel spins. With the full k-points, and relaxed only where that promised a gain, the best other state lies 0.1 meV per Fe lower. That is so slight that parallel spins are shown by convention. The list leaves out further states, from 0.0 up.", "The electrons with a U may settle in several states, and this is the lowest that a search found in this cell."]}}